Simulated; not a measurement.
{"formula": "Ba3Pd2Ag4", "space_group": "C2/m", "property": "optical response and colour of a metal", "method": {"name": "r²SCAN", "program": "dft", "known_error": "In our tests on 21 metals, its reflectance near 633 nm missed the measured one by 4 percentage points in the median, but by 19 to 28 in copper, TiN and AuAl₂, and in an earlier test by 38 in VN."}, "notes": ["The spectrum is that of independent particles, without local fields or spin–orbit coupling. The free electrons' damping isn't calculated, but taken as 0.1 eV. The transitions between bands are smeared by 0.1 eV, and their lifetimes, which would smooth peaks and dips, are left out.", "A reflectance is a flat surface's at normal incidence, and the colour is that of its mirror reflection in daylight. They and ε are means over polarisations. The film is free-standing and has that mean ε, and the sunlight is AM1.5G. The sphere is far smaller than the wavelength, and a value for a range is a mean over photon energy.", "r²SCAN puts the filled d bands of Ag too high, so any transitions from them begin too low, in a true metal by some tenths of an eV.", "The lowest plasmon is taken as the first energy at which ε₁ rises through zero with an ε₂ under 2, or under 5 if that zero is sharp. The strongest peak of energy loss can lie far higher."], "structure": {"cell": {"a": 12.017, "b": 4.738, "c": 9.294, "beta": 105.8}, "sites": [["Ba", "2a", 0, 0, 0], ["Ba", "4i", 0.3281, 0, 0.3425], ["Pd", "4i", 0.3926, 0, 0.7237], ["Ag", "4i", 0.0497, 0, 0.3821], ["Ag", "4i", 0.2782, 0, 0.9399]], "relaxed_in": "r²SCAN", "starting_structure": "a calculated one from the Alexandria database"}, "values": {"unscreened_plasma_energy_of_free_electrons_eV": 3.8, "least_unscreened_plasma_energy_over_polarisations_eV": 2.82, "polarisation_of_plasmon_and_onset": "in the direction in which the crystal conducts best", "lowest_plasmon_eV": 7.74, "interband_onset_eV": null, "reflectance_percent": {"450 nm": 42, "550 nm": 46, "633 nm": 49, "650 nm": 49}, "permittivity_at_633_nm": {"ε1": -0.62, "ε2": 12}, "interband_ε2": {"0.5 eV": 5.2, "0.75 eV": 6.9, "1 eV": 13, "1.25 eV": 18, "1.5 eV": 16, "2 eV": 12, "3 eV": 7.5, "5 eV": 3.5}, "plasmonic_quality_−ε1/ε2_at_633_nm": 0.05, "colour_CIELAB": {"L*": 74, "a*": 1, "b*": 5, "C*": 5}, "sunlight_absorbed_by_an_opaque_piece_percent": 51, "daylight_through_a_10_nm_film_percent": 40, "width_of_hyperbolic_range_eV": 0.0, "absorption_of_a_small_sphere_in_water_um2_per_um3": {"400 to 700 nm": 25, "700 to 1350 nm": 7.3}, "mean_interband_ε2_from_800_to_2500_nm": 12}, "ground_state": {"method": "r²SCAN", "program": "dft", "energy_above_hull_meV_per_atom": 33, "magnetic_order": "none"}, "notes_on_the_results": {"notes": ["The free electrons' plasma energy is 3.80 eV (4.2 at 30° from c, 4.2 along b and 2.8 at 46° from a). The plasmon is given for light polarised in the direction in which the crystal conducts best. That polarisation's ε₁ first rises through zero at 0.90 eV, but with an ε₂ of 13 that is too damped to count as a plasmon. The lowest zero that is sharp, or has little loss, is the plasmon at 7.74 eV.", "Up to 8 eV, the mean ε₂ of the transitions between bands has a local peak of 19 at 1.3 eV. For light polarised in the direction in which the crystal conducts best, the ε₂ of the transitions between bands is already over 1 at 0.3 eV, the lowest energy that is looked at, so no onset is given. A clear window, in which it stays under 1 just above the plasmon, is looked for only where the plasmon lies under 5 eV.", "At 633 nm, by axis, ε is −4.3 + 13i along b, −4.0 + 12i at 29° from c and 6.5 + 12i at 45° from a. Depending on the polarisation, the reflectance runs from 39 to 54%, a contrast of 15 points.", "Between 0.5 and 5 eV, a small sphere of it in water absorbs with its most prominent peak at 4.52 eV, where its cross-section for each volume is 96 μm² per μm³ and ε is −1.7 + 3.4i for the polarisation that absorbs most. The sphere's plasmon needs ε₁ near −3.5 and a small ε₂.", "From 1.31 eV to 3.82 eV, ε₁ is negative for one polarisation and positive for another, and that is the widest of several such stretches. But to count as hyperbolic it has to be larger in size than ε₂ in both, and no such range is 0.05 eV wide. Within that stretch it comes nearest at 1.64 eV, where ε is −6.1 + 16i at 28° from c and 8.6 + 7.3i at 44° from a."]}, "run_times": {"this_property": ["r²SCAN single point with independent-particle optics (9 atoms, 240 k-points, 168 bands, k·p interpolation between the k-points): 3.6 min on 4 vCPUs (AMD EPYC)."]}}